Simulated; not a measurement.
{"formula": "ErPdAl", "space_group": "Pnma", "property": "optical response and colour of a metal", "method": {"name": "r²SCAN", "program": "our DFT code", "known_error": "In our tests on 21 metals, its reflectance near 633 nm missed the measured one by 4 percentage points in the median, but by 19 to 28 in copper, TiN and AuAl₂, and in an earlier test by 38 in VN."}, "notes": ["The spectrum is that of independent particles, without local fields or spin–orbit coupling. The free electrons' damping isn't calculated, but taken as 0.1 eV. The transitions between bands are smeared by 0.1 eV, and their lifetimes, which would smooth peaks and dips, are left out.", "A reflectance is a flat surface's at normal incidence, and the colour is that of its mirror reflection in daylight. They and ε are means over polarisations. The film is free-standing and has that mean ε, and the sunlight is AM1.5G. The sphere is far smaller than the wavelength, and a value for a range is a mean over photon energy.", "The 4f electrons of Er are held in the core, so every transition from or to them is missing.", "The lowest plasmon is taken as the first energy at which ε₁ rises through zero with an ε₂ under 2, or under 5 if that zero is sharp. The strongest peak of energy loss can lie far higher. Over 8 eV ε₁ often grazes zero, so the plasmon can be many eV wide, and another zero could have counted. Its energy hasn't been tested against measurement.", "The remaining notes are on the crystal's structure and ground state.", "Er is calculated as trivalent, with its 4f electrons held in the core, so their moment and levels are left out. Its PAW file is pslibrary's, regenerated with an added f projector that was set by agreement with VASP."], "values": {"unscreened_plasma_energy_of_free_electrons_eV": 3.74, "least_unscreened_plasma_energy_over_polarisations_eV": 2.94, "polarisation_of_plasmon_and_onset": "along b", "lowest_plasmon_eV": 14.48, "interband_onset_eV": null, "reflectance_percent": {"450 nm": 56, "550 nm": 60, "633 nm": 59, "650 nm": 60}, "permittivity_at_633_nm": {"ε1": -3.9, "ε2": 18}, "interband_ε2": {"0.5 eV": 47, "0.75 eV": 36, "1 eV": 36, "1.25 eV": 36, "1.5 eV": 30, "2 eV": 18, "3 eV": 8.6, "5 eV": 6.9}, "plasmonic_quality_−ε1/ε2_at_633_nm": 0.22, "colour_CIELAB": {"L*": 81, "a*": -1, "b*": 3, "C*": 3}, "sunlight_absorbed_by_an_opaque_piece_percent": 39, "daylight_through_a_10_nm_film_percent": 24, "width_of_hyperbolic_range_eV": 0.0, "absorption_of_a_small_sphere_in_water_um2_per_um3": {"400 to 700 nm": 20, "700 to 1350 nm": 4.5}, "mean_interband_ε2_from_800_to_2500_nm": 36}, "structure": {"cell": {"a": 6.807, "b": 4.397, "c": 7.717}, "sites": [["Er", "4c", 0.0335, 0.25, 0.1799], ["Pd", "4c", 0.2686, 0.25, 0.8808], ["Al", "4c", 0.142, 0.25, 0.5614]], "relaxed_in": "r²SCAN", "starting_structure": "a calculated one from the Materials Project"}, "ground_state": {"method": "r²SCAN", "program": "our DFT code", "energy_above_hull_meV_per_atom": 0, "magnetic_order_without_4f_moments": "none"}, "notes_on_the_results": {"notes": ["The free electrons' plasma energy is 3.74 eV (3.9 along a, 4.2 along b and 2.9 along c). The plasmon is given for light polarised along b, where the crystal conducts best. That polarisation's ε₁ first rises through zero at 1.07 eV, but with an ε₂ of 24 that is too damped to count as a plasmon. The lowest zero that is sharp, or has little loss, is the plasmon at 14.48 eV.", "Up to 8 eV, the mean ε₂ of the transitions between bands has a local peak of 8.5 at 4.2 eV. For light polarised along b, the ε₂ of the transitions between bands is already over 1 at 0.3 eV, the lowest energy that is looked at, so no onset is given. A clear window, in which it stays under 1 just above the plasmon, is looked for only where the plasmon lies under 5 eV.", "At 633 nm, by axis, ε is −14 + 18i along a, −4.4 + 12i along b and 6.3 + 25i along c. Depending on the polarisation, it reflects 70% along a, 54% along b and 54% along c, a contrast of 16 points.", "The absorption of a small sphere of it in water has no strong, clear peak between 0.5 and 5 eV, but rises to 64 μm² per μm³ by 5 eV. The sphere's plasmon needs ε₁ near −3.5 and a small ε₂.", "From 3.26 eV to 5.21 eV, ε₁ is negative for one polarisation and positive for another, and that is the widest of several such stretches. But to count as hyperbolic it has to be larger in size than ε₂ in both, and no such range is 0.05 eV wide. Within that stretch it comes nearest at 3.64 eV, where ε is 0.54 + 8.3i along a, 2.0 + 6.2i along b and −2.2 + 6.6i along c."]}, "run_times": {"this_property": ["Our DFT code, r²SCAN single point with independent-particle optics (12 atoms, 280 k-points, 107 empty bands): 51 min on 4 vCPUs (AMD EPYC)."]}}